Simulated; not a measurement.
{"material": "amorphous Si₈₃Zr₁₂La₅ oxide", "nominal_atomic_percent": {"La": 1.68, "O": 66.39, "Si": 27.9, "Zr": 4.03}, "how_its_cells_were_made": "The learned potential PET-MAD-S 1.6 cooled 6 melts of about 101 atoms (starting temperature 4100 to 4400 K) at 90 to 98 K/ps, with its pressure corrected to DFT's, to 45% of their starting temperature, and then to 300 K in a few ps. VASP, in r²SCAN+rVV10 without spin, then relaxed each glass's atoms and volume at 0 K. Springs kept the hot anions from pairing. So fast a quench leaves more disorder than a real glass has, and the composition may really crystallise or unmix.", "cell": "Number 6 of 6. One cell's values scatter about the glass's.", "atoms_in_the_cell": {"La": 2, "O": 67, "Si": 28, "Zr": 4}, "structure": {"method": "A learned potential's quench, last relaxed in r²SCAN+rVV10 by our DFT code.", "cubic_cell_side_angstrom": 11.409, "positions_angstrom": {"La": [[10.89, 7.3, 3.08], [7.72, 5.9, 0.2]], "O": [[5.13, 0.18, 4.77], [4.31, 1.05, 10.35], [0.27, 7.98, 1.15], [0.07, 10.41, 5.65], [5.0, 8.39, 2.46], [2.74, 9.14, 1.19], [3.49, 0.96, 3.0], [0.9, 8.79, 3.87], [8.62, 6.86, 5.47], [6.27, 6.76, 4.11], [4.32, 3.07, 1.54], [7.72, 8.02, 10.14], [2.03, 1.26, 0.48], [4.93, 4.62, 7.92], [10.07, 0.96, 4.79], [0.44, 1.21, 6.95], [0.75, 10.74, 8.69], [0.31, 5.23, 1.81], [8.8, 1.19, 2.42], [5.16, 7.35, 8.37], [7.75, 10.99, 4.17], [11.07, 6.75, 6.1], [5.41, 5.57, 10.32], [2.66, 10.52, 4.92], [8.56, 1.86, 11.23], [5.18, 1.9, 8.07], [3.84, 7.56, 4.66], [3.85, 4.9, 4.53], [4.84, 10.7, 1.22], [2.27, 6.1, 6.26], [7.79, 2.1, 4.76], [7.76, 3.56, 1.74], [5.97, 9.17, 4.89], [1.63, 8.58, 6.43], [9.51, 11.28, 7.09], [7.81, 9.62, 8.33], [4.99, 8.53, 11.2], [2.0, 3.61, 2.93], [7.91, 0.74, 8.93], [9.42, 4.95, 7.27], [2.96, 0.54, 8.01], [7.33, 3.39, 7.66], [3.13, 1.78, 5.28], [0.26, 3.23, 0.05], [9.29, 7.48, 7.95], [9.5, 2.85, 8.97], [5.79, 4.89, 1.28], [10.28, 0.44, 10.06], [0.62, 10.18, 11.24], [6.88, 11.16, 6.58], [5.13, 10.59, 8.76], [1.91, 8.03, 10.45], [3.14, 5.93, 9.45], [9.8, 5.22, 0.17], [6.33, 1.77, 1.25], [8.57, 6.54, 2.84], [7.66, 4.67, 4.63], [2.81, 3.47, 10.73], [10.12, 9.25, 9.67], [2.88, 5.73, 1.44], [1.19, 1.89, 9.39], [0.85, 5.61, 10.63], [8.01, 5.06, 9.54], [1.71, 6.14, 3.74], [5.8, 3.19, 3.45], [5.63, 3.22, 5.84], [0.9, 6.87, 8.36]], "Si": [[6.03, 3.37, 1.82], [9.1, 1.5, 9.77], [11.15, 10.5, 9.94], [2.98, 6.19, 4.82], [7.78, 6.23, 4.19], [7.99, 2.0, 1.29], [1.12, 7.11, 6.79], [10.75, 0.32, 6.13], [6.42, 10.71, 5.09], [4.36, 9.18, 1.17], [3.53, 0.4, 4.53], [1.35, 9.57, 5.16], [4.71, 5.89, 8.91], [8.58, 4.11, 8.42], [8.83, 8.53, 9.07], [8.64, 0.94, 4.03], [1.36, 8.82, 0.37], [6.8, 3.34, 4.75], [8.02, 11.12, 7.69], [1.68, 6.62, 9.73], [4.4, 0.66, 8.8], [1.79, 5.12, 2.45], [5.73, 3.27, 7.47], [5.25, 8.01, 4.01], [9.57, 6.46, 6.73], [1.56, 2.43, 10.87], [11.3, 4.8, 0.25], [1.37, 0.77, 8.24]], "Zr": [[3.64, 3.03, 3.84], [3.97, 1.04, 0.9], [4.0, 4.76, 0.17], [5.84, 8.87, 9.45]]}}, "density": {"method": "The volume that VASP's r²SCAN+rVV10 gave after the learned potential's quench.", "known_error": "It was 4% from the measured density (root mean square) in 45 oxide glasses and dense films.", "g_per_cm3": 2.8}, "thermal_conductivity": {"method": "Calculated by the harmonic theory of Allen and Feldman, in r²SCAN+rVV10 without spin, by our plane-wave PAW DFT code. That relaxed the cell's atoms again at its volume, to 0.003 eV/Å, and found its force constants by perturbation theory, at 500 eV and Γ. They were interpolated to 4×4×4 wavevectors, with the long-ranged forces of the Born charges. A mode's diffusivity sums its couplings to the others by the heat flux, and we gave that sum's delta function a Gaussian's standard deviation of 1.4 meV, which is four spacings of the lower half of the modes. The modes have Bose–Einstein statistics, and the structure is frozen at every temperature. Anharmonicity, the long free paths of sound waves, any electrons' heat and a film's interfaces are left out.", "known_error": "It usually reads low, and it failed its check on films. For about 55 bulk oxide glasses at room temperature, it gave a median 0.8 of the measured value, and 0.65 to 1.1 for eight in ten. About a quarter of those were measured as diffusivities, which we multiplied by our own heat capacities. For 19 oxide and nitride films the median was 0.8 too, but that range was 0.5 to 1.6, and it predicted the changes between one laboratory's films no better than assuming none. In–Zn and In–Ga–Zn oxides read 0.45 to 0.75, and no oxide of Hf or Zr could be checked. Other temperatures are nearly unchecked, and the cold values can be much lower still, as Si₃N₄'s was at 100 K.", "at_300_k_w_per_m_k": 0.83, "along_x_y_and_z_at_300_k_w_per_m_k": [0.9, 0.816, 0.774], "by_temperature_w_per_m_k": {"100 K": 0.439, "150 K": 0.592, "200 K": 0.696, "250 K": 0.772, "300 K": 0.83, "400 K": 0.91, "500 K": 0.961, "600 K": 0.994}}, "dielectric_response": {"method": "Perturbation theory in r²SCAN+rVV10 by our DFT code, on a shifted 2×2×2 mesh, with the ions' part from the harmonic modes at Γ. One soft mode can dominate that part in a cell.", "known_error": "These weren't themselves checked against measurements. In 356 oxide cells both constants were a median 2% above those of a method in VASP, whose static constant erred by about 25% against measured oxides. That one was 1.6 to 1.8 times too high for five of nine films with much La or Zr, and only 0.4 to 0.6 of the four highest measured constants, those of Nb₂O₅, SrTa₂O₆, LaLuO₃ and a bismuth borate.", "electronic_dielectric_constant": 2.46, "static_dielectric_constant": 5.42, "mean_born_charges_e": {"La": 3.88, "O": -1.76, "Si": 3.35, "Zr": 4.14}}, "run_times": ["r²SCAN+rVV10 relaxation, perturbation theory with a field and Allen–Feldman sums in our DFT code (101 atoms): 547 s on 16 vCPUs (AMD EPYC)."]}